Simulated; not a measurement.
{"formula": "SrFe2O4", "space_group": "P2_1/c", "property": "infrared spectrum", "method": {"name": "r²SCAN+U (U = 2.5 eV on Fe), from the harmonic vibrations at Γ and the Born charges, with those charges from Berry phases, and with the electronic permittivity in HSE06", "program": "dft", "known_error": "In our tests of r²SCAN on 200 measured infrared and Raman lines of 41 crystals, half of the frequencies were within 1.6% and nine in ten within 7%, soft ones worst, but no intensity was compared with a measurement; none of those tests was on a magnet."}, "notes": ["In our tests HSE06's electronic permittivity was 5% below the measured one in MnO, and 7 to 25% below PBEsol+U's in four oxides.", "By symmetry, the optical modes are 42Ag + 42Bg, seen in Raman spectra alone; and 41Au + 40Bu, seen in infrared spectra alone.", "Only a few kinds of bond are examined in naming a mode's motion, so it may also stretch others.", "The lines are at their harmonic, transverse frequencies. Stability away from Γ wasn't calculated. Intensities are areas, averaged over directions and for a mole of the formula as it's written. A relative one has the largest as 100, and is null where symmetry forbids the line. Brackets give the direction of the field that is absorbed. Only the main shares of the kinetic energy are given.", "The remaining notes are on the crystal's structure and ground state.", "In our tests on oxides, the gap in r²SCAN with a U missed measured ones by 0.5 eV on average, and was about as often too wide as too narrow.", "r²SCAN+U can choose the wrong magnetic order, or give one to a crystal that really has none."], "caution": "Some of these results are doubtful; see the notes after them.", "values": {"infrared_active_lines": 81, "strongest_line_cm-1": 584, "its_intensity_km_per_mol": 596, "total_intensity_km_per_mol": 4502, "highest_polar_longitudinal_frequency_cm-1": 787, "lines": [{"frequency_cm-1": 37, "symmetry": "Au (∥ b)", "relative_intensity": 0, "raman_active": false, "kinetic_energy": "O 38%, Fe 32%, Sr 30%"}, {"frequency_cm-1": 45, "symmetry": "Ag", "relative_intensity": null, "raman_active": true, "kinetic_energy": "Sr 48%, O 39%"}, {"frequency_cm-1": 51, "symmetry": "Ag", "relative_intensity": null, "raman_active": true, "kinetic_energy": "Sr 48%, O 27%, Fe 24%"}, {"frequency_cm-1": 52, "symmetry": "Bg", "relative_intensity": null, "raman_active": true, "kinetic_energy": "O 53%, Fe 30%, Sr 17%"}, {"frequency_cm-1": 63, "symmetry": "Bu (⊥ b)", "relative_intensity": 1, "raman_active": false, "kinetic_energy": "O 48%, Fe 29%, Sr 23%"}, {"frequency_cm-1": 66, "symmetry": "Bu (⊥ b)", "relative_intensity": 9, "raman_active": false, "kinetic_energy": "Sr 62%, O 23%"}, {"frequency_cm-1": 67, "symmetry": "Au (∥ b)", "relative_intensity": 0, "raman_active": false, "kinetic_energy": "Fe 37%, O 34%, Sr 28%"}, {"frequency_cm-1": 72, "symmetry": "Ag", "relative_intensity": null, "raman_active": true, "kinetic_energy": "Sr 45%, Fe 32%, O 23%"}, {"frequency_cm-1": 74, "symmetry": "Bg", "relative_intensity": null, "raman_active": true, "kinetic_energy": "Sr 82%"}, {"frequency_cm-1": 77, "symmetry": "Au (∥ b)", "relative_intensity": 0, "raman_active": false, "kinetic_energy": "Fe 38%, O 31%, Sr 31%"}, {"frequency_cm-1": 82, "symmetry": "Ag", "relative_intensity": null, "raman_active": true, "kinetic_energy": "Sr 39%, Fe 34%, O 27%"}, {"frequency_cm-1": 86, "symmetry": "Bg", "relative_intensity": null, "raman_active": true, "kinetic_energy": "Sr 46%, O 28%, Fe 26%"}, {"frequency_cm-1": 93, "symmetry": "Ag", "relative_intensity": null, "raman_active": true, "kinetic_energy": "Sr 56%, O 23%, Fe 21%"}, {"frequency_cm-1": 93, "symmetry": "Au (∥ b)", "relative_intensity": 0, "raman_active": false, "kinetic_energy": "Sr 55%, Fe 30%, O 15%"}, {"frequency_cm-1": 93, "symmetry": "Bg", "relative_intensity": null, "raman_active": true, "kinetic_energy": "Sr 45%, Fe 36%, O 19%"}, {"frequency_cm-1": 98, "symmetry": "Au (∥ b)", "relative_intensity": 0, "raman_active": false, "kinetic_energy": "Sr 76%"}, {"frequency_cm-1": 100, "symmetry": "Ag", "relative_intensity": null, "raman_active": true, "kinetic_energy": "Sr 63%, Fe 23%"}, {"frequency_cm-1": 102, "symmetry": "Bu (⊥ b)", "relative_intensity": 1, "raman_active": false, "kinetic_energy": "Sr 39%, Fe 32%, O 30%"}, {"frequency_cm-1": 102, "symmetry": "Bg", "relative_intensity": null, "raman_active": true, "kinetic_energy": "Sr 65%, Fe 20%"}, {"frequency_cm-1": 109, "symmetry": "Bu (⊥ b)", "relative_intensity": 1, "raman_active": false, "kinetic_energy": "Sr 55%, Fe 25%, O 20%"}, {"frequency_cm-1": 111, "symmetry": "Bu (⊥ b)", "relative_intensity": 5, "raman_active": false, "kinetic_energy": "O 39%, Sr 36%, Fe 25%"}, {"frequency_cm-1": 111, "symmetry": "Ag", "relative_intensity": null, "raman_active": true, "kinetic_energy": "Sr 43%, Fe 38%, O 19%"}, {"frequency_cm-1": 114, "symmetry": "Au (∥ b)", "relative_intensity": 3, "raman_active": false, "kinetic_energy": "Sr 65%, O 18%, Fe 17%"}, {"frequency_cm-1": 115, "symmetry": "Bu (⊥ b)", "relative_intensity": 0, "raman_active": false, "kinetic_energy": "Sr 77%"}, {"frequency_cm-1": 116, "symmetry": "Bg", "relative_intensity": null, "raman_active": true, "kinetic_energy": "Sr 41%, Fe 34%, O 25%"}, {"frequency_cm-1": 117, "symmetry": "Au (∥ b)", "relative_intensity": 2, "raman_active": false, "kinetic_energy": "Sr 48%, Fe 31%, O 21%"}, {"frequency_cm-1": 118, "symmetry": "Bg", "relative_intensity": null, "raman_active": true, "kinetic_energy": "Sr 46%, Fe 32%, O 23%"}, {"frequency_cm-1": 118, "symmetry": "Ag", "relative_intensity": null, "raman_active": true, "kinetic_energy": "Fe 39%, Sr 31%, O 30%"}, {"frequency_cm-1": 121, "symmetry": "Bg", "relative_intensity": null, "raman_active": true, "kinetic_energy": "Fe 56%, O 34%"}, {"frequency_cm-1": 123, "symmetry": "Au (∥ b)", "relative_intensity": 0, "raman_active": false, "kinetic_energy": "Fe 46%, O 33%, Sr 21%"}, {"frequency_cm-1": 126, "symmetry": "Bg", "relative_intensity": null, "raman_active": true, "kinetic_energy": "Fe 54%, Sr 24%, O 22%"}, {"frequency_cm-1": 128, "symmetry": "Ag", "relative_intensity": null, "raman_active": true, "kinetic_energy": "Fe 53%, Sr 27%, O 19%"}, {"frequency_cm-1": 129, "symmetry": "Bg", "relative_intensity": null, "raman_active": true, "kinetic_energy": "Sr 47%, Fe 28%, O 25%"}, {"frequency_cm-1": 129, "symmetry": "Bu (⊥ b)", "relative_intensity": 0, "raman_active": false, "kinetic_energy": "Sr 45%, Fe 37%, O 18%"}, {"frequency_cm-1": 133, "symmetry": "Ag", "relative_intensity": null, "raman_active": true, "kinetic_energy": "Sr 42%, O 34%, Fe 24%"}, {"frequency_cm-1": 135, "symmetry": "Bu (⊥ b)", "relative_intensity": 1, "raman_active": false, "kinetic_energy": "O 36%, Fe 33%, Sr 31%"}, {"frequency_cm-1": 137, "symmetry": "Ag", "relative_intensity": null, "raman_active": true, "kinetic_energy": "Fe 48%, Sr 33%, O 19%"}, {"frequency_cm-1": 138, "symmetry": "Au (∥ b)", "relative_intensity": 5, "raman_active": false, "kinetic_energy": "Fe 37%, Sr 32%, O 31%"}, {"frequency_cm-1": 145, "symmetry": "Bg", "relative_intensity": null, "raman_active": true, "kinetic_energy": "Fe 39%, Sr 37%, O 24%"}, {"frequency_cm-1": 145, "symmetry": "Bu (⊥ b)", "relative_intensity": 8, "raman_active": false, "kinetic_energy": "Sr 37%, Fe 32%, O 31%"}, {"frequency_cm-1": 146, "symmetry": "Ag", "relative_intensity": null, "raman_active": true, "kinetic_energy": "Fe 63%, Sr 21%, O 16%"}, {"frequency_cm-1": 155, "symmetry": "Au (∥ b)", "relative_intensity": 13, "raman_active": false, "kinetic_energy": "O 67%, Sr 23%"}, {"frequency_cm-1": 158, "symmetry": "Bu (⊥ b)", "relative_intensity": 2, "raman_active": false, "kinetic_energy": "O 45%, Fe 40%, Sr 15%"}, {"frequency_cm-1": 165, "symmetry": "Bu (⊥ b)", "relative_intensity": 4, "raman_active": false, "kinetic_energy": "O 65%, Sr 18%, Fe 17%"}, {"frequency_cm-1": 165, "symmetry": "Bg", "relative_intensity": null, "raman_active": true, "kinetic_energy": "Fe 43%, Sr 31%, O 26%"}, {"frequency_cm-1": 166, "symmetry": "Au (∥ b)", "relative_intensity": 0, "raman_active": false, "kinetic_energy": "O 44%, Fe 39%, Sr 17%"}, {"frequency_cm-1": 174, "symmetry": "Au (∥ b)", "relative_intensity": 0, "raman_active": false, "kinetic_energy": "Sr 72%"}, {"frequency_cm-1": 174, "symmetry": "Bg", "relative_intensity": null, "raman_active": true, "kinetic_energy": "Fe 41%, O 38%, Sr 21%"}, {"frequency_cm-1": 177, "symmetry": "Bu (⊥ b)", "relative_intensity": 7, "raman_active": false, "kinetic_energy": "Fe 52%, O 31%, Sr 16%"}, {"frequency_cm-1": 179, "symmetry": "Bg", "relative_intensity": null, "raman_active": true, "kinetic_energy": "Fe 51%, O 30%, Sr 19%"}, {"frequency_cm-1": 180, "symmetry": "Ag", "relative_intensity": null, "raman_active": true, "kinetic_energy": "O 50%, Fe 44%"}, {"frequency_cm-1": 182, "symmetry": "Au (∥ b)", "relative_intensity": 1, "raman_active": false, "kinetic_energy": "O 46%, Fe 37%, Sr 16%"}, {"frequency_cm-1": 183, "symmetry": "Ag", "relative_intensity": null, "raman_active": true, "kinetic_energy": "O 52%, Fe 41%"}, {"frequency_cm-1": 184, "symmetry": "Bu (⊥ b)", "relative_intensity": 3, "raman_active": false, "kinetic_energy": "O 46%, Fe 34%, Sr 20%"}, {"frequency_cm-1": 191, "symmetry": "Ag", "relative_intensity": null, "raman_active": true, "kinetic_energy": "O 49%, Fe 32%, Sr 19%"}, {"frequency_cm-1": 192, "symmetry": "Au (∥ b)", "relative_intensity": 4, "raman_active": false, "kinetic_energy": "O 52%, Fe 43%"}, {"frequency_cm-1": 194, "symmetry": "Ag", "relative_intensity": null, "raman_active": true, "kinetic_energy": "O 66%, Fe 25%"}, {"frequency_cm-1": 195, "symmetry": "Bg", "relative_intensity": null, "raman_active": true, "kinetic_energy": "O 53%, Fe 35%"}, {"frequency_cm-1": 195, "symmetry": "Bu (⊥ b)", "relative_intensity": 1, "raman_active": false, "kinetic_energy": "Fe 51%, O 39%"}, {"frequency_cm-1": 200, "symmetry": "Au (∥ b)", "relative_intensity": 0, "raman_active": false, "kinetic_energy": "O 59%, Fe 28%"}, {"frequency_cm-1": 201, "symmetry": "Bg", "relative_intensity": null, "raman_active": true, "kinetic_energy": "O 53%, Fe 39%"}, {"frequency_cm-1": 204, "symmetry": "Ag", "relative_intensity": null, "raman_active": true, "kinetic_energy": "O 55%, Fe 38%"}, {"frequency_cm-1": 206, "symmetry": "Bg", "relative_intensity": null, "raman_active": true, "kinetic_energy": "O 56%, Fe 33%"}, {"frequency_cm-1": 208, "symmetry": "Bu (⊥ b)", "relative_intensity": 1, "raman_active": false, "kinetic_energy": "O 58%, Fe 31%"}, {"frequency_cm-1": 209, "symmetry": "Au (∥ b)", "relative_intensity": 0, "raman_active": false, "kinetic_energy": "O 58%, Fe 39%"}, {"frequency_cm-1": 210, "symmetry": "Bu (⊥ b)", "relative_intensity": 0, "raman_active": false, "kinetic_energy": "O 60%, Fe 34%"}, {"frequency_cm-1": 213, "symmetry": "Au (∥ b)", "relative_intensity": 2, "raman_active": false, "kinetic_energy": "O 49%, Fe 46%"}, {"frequency_cm-1": 213, "symmetry": "Ag", "relative_intensity": null, "raman_active": true, "kinetic_energy": "O 54%, Fe 30%, Sr 15%"}, {"frequency_cm-1": 218, "symmetry": "Au (∥ b)", "relative_intensity": 0, "raman_active": false, "kinetic_energy": "O 49%, Fe 49%"}, {"frequency_cm-1": 221, "symmetry": "Bg", "relative_intensity": null, "raman_active": true, "kinetic_energy": "O 62%, Fe 36%"}, {"frequency_cm-1": 222, "symmetry": "Ag", "relative_intensity": null, "raman_active": true, "kinetic_energy": "Fe 55%, O 37%"}, {"frequency_cm-1": 226, "symmetry": "Au (∥ b)", "relative_intensity": 0, "raman_active": false, "kinetic_energy": "O 55%, Fe 41%"}, {"frequency_cm-1": 229, "symmetry": "Bu (⊥ b)", "relative_intensity": 3, "raman_active": false, "kinetic_energy": "O 68%, Fe 27%"}, {"frequency_cm-1": 230, "symmetry": "Bg", "relative_intensity": null, "raman_active": true, "kinetic_energy": "O 47%, Fe 40%"}, {"frequency_cm-1": 239, "symmetry": "Ag", "relative_intensity": null, "raman_active": true, "kinetic_energy": "Fe 51%, O 44%"}, {"frequency_cm-1": 239, "symmetry": "Bu (⊥ b)", "relative_intensity": 0, "raman_active": false, "kinetic_energy": "O 51%, Fe 43%"}, {"frequency_cm-1": 240, "symmetry": "Bg", "relative_intensity": null, "raman_active": true, "kinetic_energy": "O 54%, Fe 43%"}, {"frequency_cm-1": 246, "symmetry": "Bu (⊥ b)", "relative_intensity": 1, "raman_active": false, "kinetic_energy": "O 52%, Fe 45%"}, {"frequency_cm-1": 248, "symmetry": "Ag", "relative_intensity": null, "raman_active": true, "kinetic_energy": "O 74%, Fe 19%"}, {"frequency_cm-1": 249, "symmetry": "Au (∥ b)", "relative_intensity": 2, "raman_active": false, "kinetic_energy": "Fe 50%, O 45%"}, {"frequency_cm-1": 250, "symmetry": "Bg", "relative_intensity": null, "raman_active": true, "kinetic_energy": "O 71%, Fe 25%"}, {"frequency_cm-1": 254, "symmetry": "Bu (⊥ b)", "relative_intensity": 2, "raman_active": false, "kinetic_energy": "Fe 60%, O 33%"}, {"frequency_cm-1": 255, "symmetry": "Au (∥ b)", "relative_intensity": 2, "raman_active": false, "kinetic_energy": "O 58%, Fe 37%"}, {"frequency_cm-1": 261, "symmetry": "Ag", "relative_intensity": null, "raman_active": true, "kinetic_energy": "O 70%, Fe 24%"}, {"frequency_cm-1": 262, "symmetry": "Au (∥ b)", "relative_intensity": 2, "raman_active": false, "kinetic_energy": "O 55%, Fe 44%"}, {"frequency_cm-1": 263, "symmetry": "Bu (⊥ b)", "relative_intensity": 5, "raman_active": false, "kinetic_energy": "O 51%, Fe 47%"}, {"frequency_cm-1": 265, "symmetry": "Bg", "relative_intensity": null, "raman_active": true, "kinetic_energy": "O 55%, Fe 39%"}, {"frequency_cm-1": 274, "symmetry": "Bu (⊥ b)", "relative_intensity": 13, "raman_active": false, "kinetic_energy": "O 68%, Fe 29%"}, {"frequency_cm-1": 275, "symmetry": "Au (∥ b)", "relative_intensity": 3, "raman_active": false, "kinetic_energy": "O 61%, Fe 37%"}, {"frequency_cm-1": 289, "symmetry": "Au (∥ b)", "relative_intensity": 4, "raman_active": false, "kinetic_energy": "O 59%, Fe 38%"}, {"frequency_cm-1": 292, "symmetry": "Ag", "relative_intensity": null, "raman_active": true, "kinetic_energy": "O 66%, Fe 29%"}, {"frequency_cm-1": 292, "symmetry": "Bg", "relative_intensity": null, "raman_active": true, "kinetic_energy": "O 69%, Fe 30%"}, {"frequency_cm-1": 297, "symmetry": "Bg", "relative_intensity": null, "raman_active": true, "kinetic_energy": "O 63%, Fe 33%"}, {"frequency_cm-1": 301, "symmetry": "Ag", "relative_intensity": null, "raman_active": true, "kinetic_energy": "O 73%, Fe 24%"}, {"frequency_cm-1": 305, "symmetry": "Bu (⊥ b)", "relative_intensity": 4, "raman_active": false, "kinetic_energy": "O 81%, Fe 18%"}, {"frequency_cm-1": 309, "symmetry": "Bg", "relative_intensity": null, "raman_active": true, "kinetic_energy": "O 82%, Fe 17%"}, {"frequency_cm-1": 323, "symmetry": "Au (∥ b)", "relative_intensity": 2, "raman_active": false, "kinetic_energy": "O 84%"}, {"frequency_cm-1": 329, "symmetry": "Bu (⊥ b)", "relative_intensity": 2, "raman_active": false, "kinetic_energy": "O 58%, Fe 39%"}, {"frequency_cm-1": 329, "symmetry": "Bg", "relative_intensity": null, "raman_active": true, "kinetic_energy": "O 77%, Fe 22%"}, {"frequency_cm-1": 332, "symmetry": "Ag", "relative_intensity": null, "raman_active": true, "kinetic_energy": "O 73%, Fe 24%"}, {"frequency_cm-1": 338, "symmetry": "Ag", "relative_intensity": null, "raman_active": true, "kinetic_energy": "O 71%, Fe 26%"}, {"frequency_cm-1": 367, "symmetry": "Bg", "relative_intensity": null, "raman_active": true, "kinetic_energy": "O 67%, Fe 33%"}, {"frequency_cm-1": 373, "symmetry": "Au (∥ b)", "relative_intensity": 0, "raman_active": false, "kinetic_energy": "O 61%, Fe 38%"}, {"frequency_cm-1": 374, "symmetry": "Ag", "relative_intensity": null, "raman_active": true, "kinetic_energy": "O 58%, Fe 40%"}, {"frequency_cm-1": 376, "symmetry": "Bu (⊥ b)", "relative_intensity": 10, "raman_active": false, "kinetic_energy": "O 67%, Fe 33%"}, {"frequency_cm-1": 461, "symmetry": "Bu (⊥ b)", "relative_intensity": 23, "raman_active": false, "kinetic_energy": "O 80%, Fe 20%", "motion": "stretches Fe–O"}, {"frequency_cm-1": 467, "symmetry": "Au (∥ b)", "relative_intensity": 2, "raman_active": false, "kinetic_energy": "O 84%, Fe 16%", "motion": "stretches Fe–O"}, {"frequency_cm-1": 468, "symmetry": "Bg", "relative_intensity": null, "raman_active": true, "kinetic_energy": "O 81%, Fe 19%", "motion": "stretches Fe–O"}, {"frequency_cm-1": 470, "symmetry": "Bu (⊥ b)", "relative_intensity": 6, "raman_active": false, "kinetic_energy": "O 79%, Fe 21%", "motion": "stretches Fe–O"}, {"frequency_cm-1": 471, "symmetry": "Au (∥ b)", "relative_intensity": 2, "raman_active": false, "kinetic_energy": "O 77%, Fe 23%", "motion": "stretches Fe–O"}, {"frequency_cm-1": 474, "symmetry": "Bg", "relative_intensity": null, "raman_active": true, "kinetic_energy": "O 83%, Fe 17%", "motion": "stretches Fe–O"}, {"frequency_cm-1": 483, "symmetry": "Ag", "relative_intensity": null, "raman_active": true, "kinetic_energy": "O 74%, Fe 26%", "motion": "stretches Fe–O"}, {"frequency_cm-1": 485, "symmetry": "Bu (⊥ b)", "relative_intensity": 53, "raman_active": false, "kinetic_energy": "O 78%, Fe 22%", "motion": "stretches Fe–O"}, {"frequency_cm-1": 486, "symmetry": "Ag", "relative_intensity": null, "raman_active": true, "kinetic_energy": "O 75%, Fe 25%", "motion": "stretches Fe–O"}, {"frequency_cm-1": 487, "symmetry": "Bg", "relative_intensity": null, "raman_active": true, "kinetic_energy": "O 71%, Fe 29%", "motion": "stretches Fe–O"}, {"frequency_cm-1": 492, "symmetry": "Au (∥ b)", "relative_intensity": 28, "raman_active": false, "kinetic_energy": "O 70%, Fe 30%", "motion": "stretches Fe–O"}, {"frequency_cm-1": 497, "symmetry": "Au (∥ b)", "relative_intensity": 7, "raman_active": false, "kinetic_energy": "O 71%, Fe 29%", "motion": "stretches Fe–O"}, {"frequency_cm-1": 498, "symmetry": "Ag", "relative_intensity": null, "raman_active": true, "kinetic_energy": "O 66%, Fe 34%", "motion": "stretches Fe–O"}, {"frequency_cm-1": 501, "symmetry": "Bu (⊥ b)", "relative_intensity": 57, "raman_active": false, "kinetic_energy": "O 71%, Fe 28%", "motion": "stretches Fe–O"}, {"frequency_cm-1": 501, "symmetry": "Ag", "relative_intensity": null, "raman_active": true, "kinetic_energy": "O 73%, Fe 27%", "motion": "stretches Fe–O"}, {"frequency_cm-1": 513, "symmetry": "Bg", "relative_intensity": null, "raman_active": true, "kinetic_energy": "O 72%, Fe 28%", "motion": "stretches Fe–O"}, {"frequency_cm-1": 515, "symmetry": "Ag", "relative_intensity": null, "raman_active": true, "kinetic_energy": "O 78%, Fe 22%", "motion": "stretches Fe–O"}, {"frequency_cm-1": 519, "symmetry": "Bu (⊥ b)", "relative_intensity": 9, "raman_active": false, "kinetic_energy": "O 72%, Fe 28%", "motion": "stretches Fe–O"}, {"frequency_cm-1": 520, "symmetry": "Au (∥ b)", "relative_intensity": 17, "raman_active": false, "kinetic_energy": "O 74%, Fe 26%", "motion": "stretches Fe–O"}, {"frequency_cm-1": 523, "symmetry": "Ag", "relative_intensity": null, "raman_active": true, "kinetic_energy": "O 74%, Fe 26%", "motion": "stretches Fe–O"}, {"frequency_cm-1": 527, "symmetry": "Bg", "relative_intensity": null, "raman_active": true, "kinetic_energy": "O 67%, Fe 33%", "motion": "stretches Fe–O"}, {"frequency_cm-1": 545, "symmetry": "Au (∥ b)", "relative_intensity": 3, "raman_active": false, "kinetic_energy": "O 74%, Fe 26%", "motion": "stretches Fe–O"}, {"frequency_cm-1": 546, "symmetry": "Bu (⊥ b)", "relative_intensity": 9, "raman_active": false, "kinetic_energy": "O 76%, Fe 24%", "motion": "stretches Fe–O"}, {"frequency_cm-1": 553, "symmetry": "Bg", "relative_intensity": null, "raman_active": true, "kinetic_energy": "O 74%, Fe 26%", "motion": "stretches Fe–O"}, {"frequency_cm-1": 558, "symmetry": "Bu (⊥ b)", "relative_intensity": 15, "raman_active": false, "kinetic_energy": "O 82%, Fe 18%", "motion": "stretches Fe–O"}, {"frequency_cm-1": 561, "symmetry": "Au (∥ b)", "relative_intensity": 48, "raman_active": false, "kinetic_energy": "O 84%, Fe 16%", "motion": "stretches Fe–O"}, {"frequency_cm-1": 561, "symmetry": "Ag", "relative_intensity": null, "raman_active": true, "kinetic_energy": "O 84%, Fe 16%", "motion": "stretches Fe–O"}, {"frequency_cm-1": 561, "symmetry": "Bg", "relative_intensity": null, "raman_active": true, "kinetic_energy": "O 82%, Fe 18%", "motion": "stretches Fe–O"}, {"frequency_cm-1": 565, "symmetry": "Ag", "relative_intensity": null, "raman_active": true, "kinetic_energy": "O 80%, Fe 20%", "motion": "stretches Fe–O"}, {"frequency_cm-1": 578, "symmetry": "Bu (⊥ b)", "relative_intensity": 22, "raman_active": false, "kinetic_energy": "O 75%, Fe 24%", "motion": "stretches Fe–O"}, {"frequency_cm-1": 578, "symmetry": "Au (∥ b)", "relative_intensity": 2, "raman_active": false, "kinetic_energy": "O 78%, Fe 22%", "motion": "stretches Fe–O"}, {"frequency_cm-1": 584, "symmetry": "Ag", "relative_intensity": null, "raman_active": true, "kinetic_energy": "O 81%, Fe 19%", "motion": "stretches Fe–O"}, {"frequency_cm-1": 584, "symmetry": "Au (∥ b)", "relative_intensity": 100, "raman_active": false, "kinetic_energy": "O 80%, Fe 20%", "motion": "stretches Fe–O"}, {"frequency_cm-1": 586, "symmetry": "Bg", "relative_intensity": null, "raman_active": true, "kinetic_energy": "O 79%, Fe 21%", "motion": "stretches Fe–O"}, {"frequency_cm-1": 591, "symmetry": "Bu (⊥ b)", "relative_intensity": 5, "raman_active": false, "kinetic_energy": "O 84%, Fe 16%", "motion": "stretches Fe–O"}, {"frequency_cm-1": 596, "symmetry": "Ag", "relative_intensity": null, "raman_active": true, "kinetic_energy": "O 83%, Fe 17%", "motion": "stretches Fe–O"}, {"frequency_cm-1": 598, "symmetry": "Bg", "relative_intensity": null, "raman_active": true, "kinetic_energy": "O 81%, Fe 19%", "motion": "stretches Fe–O"}, {"frequency_cm-1": 603, "symmetry": "Au (∥ b)", "relative_intensity": 1, "raman_active": false, "kinetic_energy": "O 83%, Fe 17%", "motion": "stretches Fe–O"}, {"frequency_cm-1": 613, "symmetry": "Bu (⊥ b)", "relative_intensity": 71, "raman_active": false, "kinetic_energy": "O 83%, Fe 17%", "motion": "stretches Fe–O"}, {"frequency_cm-1": 621, "symmetry": "Bg", "relative_intensity": null, "raman_active": true, "kinetic_energy": "O 88%", "motion": "stretches Fe–O"}, {"frequency_cm-1": 626, "symmetry": "Au (∥ b)", "relative_intensity": 2, "raman_active": false, "kinetic_energy": "O 86%", "motion": "stretches Fe–O"}, {"frequency_cm-1": 629, "symmetry": "Bu (⊥ b)", "relative_intensity": 89, "raman_active": false, "kinetic_energy": "O 84%, Fe 16%", "motion": "stretches Fe–O"}, {"frequency_cm-1": 629, "symmetry": "Ag", "relative_intensity": null, "raman_active": true, "kinetic_energy": "O 86%", "motion": "stretches Fe–O"}, {"frequency_cm-1": 642, "symmetry": "Bg", "relative_intensity": null, "raman_active": true, "kinetic_energy": "O 86%", "motion": "stretches Fe–O"}, {"frequency_cm-1": 643, "symmetry": "Ag", "relative_intensity": null, "raman_active": true, "kinetic_energy": "O 85%", "motion": "stretches Fe–O"}, {"frequency_cm-1": 668, "symmetry": "Bg", "relative_intensity": null, "raman_active": true, "kinetic_energy": "O 84%, Fe 16%", "motion": "stretches Fe–O"}, {"frequency_cm-1": 674, "symmetry": "Bu (⊥ b)", "relative_intensity": 7, "raman_active": false, "kinetic_energy": "O 92%", "motion": "stretches Fe–O"}, {"frequency_cm-1": 682, "symmetry": "Au (∥ b)", "relative_intensity": 2, "raman_active": false, "kinetic_energy": "O 88%", "motion": "stretches Fe–O"}, {"frequency_cm-1": 685, "symmetry": "Ag", "relative_intensity": null, "raman_active": true, "kinetic_energy": "O 90%", "motion": "stretches Fe–O"}, {"frequency_cm-1": 703, "symmetry": "Bg", "relative_intensity": null, "raman_active": true, "kinetic_energy": "O 87%", "motion": "stretches Fe–O"}, {"frequency_cm-1": 710, "symmetry": "Au (∥ b)", "relative_intensity": 5, "raman_active": false, "kinetic_energy": "O 91%", "motion": "stretches Fe–O"}, {"frequency_cm-1": 719, "symmetry": "Bu (⊥ b)", "relative_intensity": 0, "raman_active": false, "kinetic_energy": "O 88%", "motion": "stretches Fe–O"}, {"frequency_cm-1": 724, "symmetry": "Bg", "relative_intensity": null, "raman_active": true, "kinetic_energy": "O 96%", "motion": "stretches Fe–O"}, {"frequency_cm-1": 733, "symmetry": "Ag", "relative_intensity": null, "raman_active": true, "kinetic_energy": "O 92%", "motion": "stretches Fe–O"}, {"frequency_cm-1": 733, "symmetry": "Au (∥ b)", "relative_intensity": 0, "raman_active": false, "kinetic_energy": "O 94%", "motion": "stretches Fe–O"}, {"frequency_cm-1": 740, "symmetry": "Bu (⊥ b)", "relative_intensity": 4, "raman_active": false, "kinetic_energy": "O 92%", "motion": "stretches Fe–O"}, {"frequency_cm-1": 742, "symmetry": "Ag", "relative_intensity": null, "raman_active": true, "kinetic_energy": "O 95%", "motion": "stretches Fe–O"}, {"frequency_cm-1": 753, "symmetry": "Bu (⊥ b)", "relative_intensity": 32, "raman_active": false, "kinetic_energy": "O 91%", "motion": "stretches Fe–O"}, {"frequency_cm-1": 754, "symmetry": "Bg", "relative_intensity": null, "raman_active": true, "kinetic_energy": "O 91%", "motion": "stretches Fe–O"}, {"frequency_cm-1": 764, "symmetry": "Au (∥ b)", "relative_intensity": 0, "raman_active": false, "kinetic_energy": "O 90%", "motion": "stretches Fe–O"}]}, "structure": {"cell": {"a": 8.098, "b": 10.903, "c": 12.066, "beta": 130.72}, "sites": [["Sr", "4e", 0.2087, 0.1546, 0.2055], ["Sr", "4e", 0.228, 0.6075, 0.2341], ["Fe", "4e", 0.1631, 0.1129, 0.9068], ["Fe", "4e", 0.2529, 0.6143, 0.931], ["Fe", "4e", 0.3432, 0.1385, 0.5671], ["Fe", "4e", 0.3923, 0.6356, 0.5923], ["O", "4e", 0.0783, 0.5296, 0.7527], ["O", "4e", 0.0957, 0.2404, 0.4512], ["O", "4e", 0.1767, 0.7165, 0.4121], ["O", "4e", 0.2482, 0.5199, 0.0585], ["O", "4e", 0.304, 0.0248, 0.0809], ["O", "4e", 0.332, 0.1153, 0.8519], ["O", "4e", 0.4568, 0.1345, 0.4763], ["O", "4e", 0.4675, 0.7232, 0.7531]], "relaxed_in": "r²SCAN+U (U = 2.5 eV on Fe)", "starting_structure": "a measured one from the Crystallography Open Database"}, "ground_state": {"method": "r²SCAN+U", "program": "dft", "energy_above_hull_meV_per_atom": 2, "magnetic_order": "antiferromagnetic"}, "notes_on_the_results": {"notes": ["The second strongest line, at 629 cm⁻¹, is 89% as strong as the strongest, so a small error could make them change places.", "The Born charges, as means over directions and each element's atoms, are 2.60 for Sr, 2.77 for Fe and −2.03 for O. A line's dipole needn't follow from the mean Born charges, since their principal values run from 2.18 to 3.36 for Fe and from −3.29 to −1.08 for O."]}, "run_times": {"this_property": ["r²SCAN+U finite-difference Γ-point phonons with their ground state (56 atoms, 16 k-points, spin-polarised): 85 min on 16 vCPUs (AMD EPYC).", "r²SCAN+U single point with Berry-phase polarisation, 85 runs (56 atoms, 3×3×3 k-mesh, spin-polarised): 49 s to 2.1 min each on 16 vCPUs, summing to 1.9 h.", "HSE06 single point (56 atoms, 4 k-points, spin-polarised): 1.9 min on 16 vCPUs (AMD EPYC).", "HSE06 DFPT permittivity and Born charges with their ground state (56 atoms, 4 k-points, further k-points of its own for the field's response, spin-polarised): 20 min on 32 vCPUs (AMD EPYC).", "Together these used 64 vCPU-hours."]}}